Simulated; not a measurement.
{"formula": "Ca2CuO3", "space_group": "Immm", "property": "sound speeds, the Debye temperature, and rough estimates of the thermal conductivity", "method": {"name": "Christoffel's equation for sound, starting from the crystal as relaxed in rev-vdW-DF2", "program": "VASP 6.6.1", "run_in": "rev-vdW-DF2", "by_quantity": ["Debye temperature, longitudinal speed of sound, transverse speed of sound: rev-vdW-DF2, from the elastic constants"], "in_general": "The elastic constants, from strained cells in the ground state's own method, give the speeds and the Debye temperature. Cahill's model gives the conductivity of a glass, and Slack's formula a rough one for the crystal, with no scattering calculated and the anharmonicity guessed from Poisson's ratio. In our test on 51 measured crystals, with r²SCAN's elastic constants, Slack's was typically off by a factor of 2.6, either way. The ground state's own program gives the stresses. Our own scripts fit the elastic constants to them, and apply the published formulas."}, "values": {"longitudinal_sound_speed_of_a_polycrystal_in_km/s": 6.98, "shear_sound_speed_of_a_polycrystal_in_km/s": 3.96, "Debye_mean_of_the_sound_speeds_in_km/s": 4.31, "highest_sound_speed_in_any_direction_in_km/s": 8.32, "lowest_sound_speed_in_any_direction_in_km/s": 3.03, "acoustic_impedance_of_a_polycrystal_in_MRayl": 29.8, "Debye_temperature_from_the_elastic_constants_in_K": 554, "least_lattice_thermal_conductivity_at_300_K_by_Cahill's_model_in_W/(m_K)": 1.25, "lattice_thermal_conductivity_at_300_K_by_Slack's_formula_in_W/(m_K)": 16.4}, "structure": {"cell": {"a": 3.243, "b": 3.802, "c": 12.11}, "sites": [["Ca", "4i", 0, 0, 0.3508], ["Cu", "2a", 0, 0, 0], ["O", "2d", 0.5, 0, 0.5], ["O", "4i", 0, 0, 0.1609]], "relaxed_in": "rev-vdW-DF2", "starting_structure": "a measured one from the Crystallography Open Database"}, "notes_on_the_results": {"notes": ["Sound, from the elastic constants by VASP's rev-vdW-DF2: in a polycrystal 6.98 km/s lengthwise and 3.96 in shear, from a bulk modulus of 119 GPa, a shear modulus of 66.7 GPa and a density of 4.26 g/cm³. Its acoustic impedance is 29.8 MRayl.", "The three waves' speeds in km/s are 6.57, 3.29 and 3.03 along a; 7.84, 4.93 and 3.03 along b; 7.93, 4.93 and 3.29 along c. Over all directions they range from 3.03 to 8.32.", "Debye temperature: 554 K, from a mean speed of 4.31 km/s, which is over the single crystal's directions and weights the slowest waves most.", "Cahill's model gives 1.25 W/(m K) at 300 K for the conductivity that its lattice would have as a glass, which is roughly the least that it could have.", "Slack's formula gives 16 W/(m K) at 300 K, for 6 atoms in the primitive cell and a Grüneisen parameter of 1.57, which is only guessed from Poisson's ratio, 0.26. No scattering of phonons was calculated."]}, "run_times": {"this_calculation": ["The learned potential PET-OMat, finite-difference Hessian to precondition DFT's relaxation, 9 runs (12 atoms): 8 to 10 s each on 4 vCPUs (AMD EPYC), summing to 83 s.", "VASP, rev-vdW-DF2 relaxation in a fixed cell for the elastic constants, 9 runs (12 atoms, 12×12×12 k-mesh, spin-polarised): from 52 min to 3.5 h (both of those: 2 steps) on 16 vCPUs, summing to 17 h.", "Together these used 276 vCPU-hours."]}}